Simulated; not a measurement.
{"formula": "Hf6MnAl2", "space_group": "P-62m", "property": "magnetic ground state among collinear orders", "method": {"name": "r²SCAN", "program": "dft", "known_error": "On metals of V to Ni other than oxides and halides in our tests, it told rightly whether a magnet has a net moment or is an antiferromagnet in 82 of 96, made strong magnets' net moments 14% too large on average, and gave moments to 13 of 22 that have no magnetic order. Its competing phases and elements may have used any of our builds. Put on one zero, their energies agreed within 0.13 meV per atom in nine of ten, but about one magnetic run in fifty ended in another state."}, "notes": ["The moments are spins alone, and a site's is that within a sphere whose radius is about 0.4 of its atom's shortest bond.", "A label such as Hf1 counts that element's sites, in the structure's order.", "The values with spin–orbit coupling rest on a further run, with no atom moved and the spins started along c. All the others leave it out.", "Plain r²SCAN's moments in the antiferromagnetic metals that we tested were about right where the measured ones are large, but 1 to 2 μB too high where those are about 2 μB or less. Plain r²SCAN also gives moments, small or large, to many metals that have no magnetic order."], "caution": "Some of these results are doubtful; see the notes after them.", "values": {"magnetic_order": "antiferromagnetic", "kind_of_order_is_decided_in_this_method": true, "net_moment_μB_per_formula_unit": 0.0, "site_moments_μB": {"Hf1": [0.25, -0.25, 0.16, -0.16], "Mn": [2.52, -2.52]}, "with_spin_orbit": {"sizes_of_spin_moments_μB": {"Hf": {"from": 0.0, "to": 0.25}, "Mn": 2.53}}, "without_it_on_the_same_k_points": {"sizes_of_spin_moments_μB": {"Hf": {"from": 0.0, "to": 0.25}, "Mn": 2.53}}, "list_of_orders": [{"order": "the ground state's order (spins opposed in all of the Mn–Mn pairs at 3.32 Å and 2/3 at 7.87 Å)", "energy_meV_per_magnetic_atom": -121}, {"order": "spins opposed in half of the Mn–Mn pairs at 3.32 Å and 2/3 at 7.87 Å", "energy_meV_per_magnetic_atom": -95}, {"order": "spins opposed in all of the Mn–Mn pairs at 3.32 Å and none at 7.87 Å", "energy_meV_per_magnetic_atom": -85}, {"order": "spins opposed in none of the Mn–Mn pairs at 3.32 Å and 2/3 at 7.87 Å", "energy_meV_per_magnetic_atom": -10.1}, {"order": "parallel spins", "energy_meV_per_magnetic_atom": 0}]}, "structure": {"cell": {"a": 7.869, "c": 3.317}, "sites": [["Hf", "3f", 0.3865, 0, 0], ["Hf", "3g", 0.7383, 0, 0.5], ["Mn", "1a", 0, 0, 0], ["Al", "2d", "1/3", "2/3", 0.5]], "relaxed_in": "r²SCAN", "starting_structure": "a calculated one from the Alexandria database"}, "ground_state": {"method": "r²SCAN", "program": "dft", "energy_above_hull_meV_per_atom": 36}, "notes_on_the_results": {"notes": ["By their coarse meshes of k-points, the list's energies can be several meV off.", "Spins are opposed in all of the Mn–Mn pairs at 3.32 Å. The spins form alternating (101) layers, 3.0 Å apart.", "This is the lowest state found from 17 collinear starts. The list's distances and energies, per Mn, are from rougher runs with fewer k-points, on one structure close to the final one. With the two compared states relaxed and with the full k-points, this state lies 73 meV per Mn below parallel spins.", "By our own fit to the orders' energies, the couplings compete. So a non-collinear order, which this search leaves out, may be lower."]}}